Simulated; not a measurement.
{"material": "amorphous SiO₂/largely crystalline HfO₂ with an oxide layer of 50% Ho and 50% Tl", "family": "dipole layers between amorphous silica and largely crystalline hafnia", "design": {"dopant": "Ho", "codopant": "Tl", "share": 50}, "added_cations_1e14_per_cm2": {"Ho": 3.63, "Tl": 3.63}, "method": "Learned potentials made this structure. NEP89 quenched the two films, and PET-MAD relaxed them, and then, with every mass set to 25 u, melted the middle of the stack at 5000 K, held it at 3200 K for 4.5 ps, cooled it to 1400 K in 9 ps and then to 100 K, and relaxed it. r²SCAN in our DFT code at 500 eV (PAW, Γ point, dipole correction) then relaxed it for up to 12 steps, towards 0.12 eV/Å. Atoms tagged 0 stayed where the potentials put them, and those tagged 2 moved as one body. The undoped stacks' and crystalline oxides' values were calculated beforehand in our DFT code, with the same PAW files. A threshold shift is the vacuum step of a blank, which is the same stack with a layer of HfO₂, less this stack's. The learned potential is poor for open 4f shells, so it melted Y in place of Ho, and only the DFT relaxation tells the two apart. There Ho is trivalent, with its 4f electrons held in the core, so their levels are left out of the gap.", "check_against_measurements": "This method missed its check: for six elements, differences between mean shifts were 0.32 V off, where 0.25 was allowed and predicting no change gives 0.44. That supports a large change's direction, and not its size. The other quantities are unchecked. No measured shift was compared for Ho. No measured shift was compared for Tl.", "limits": "There is no silicon channel, gate metal or fixed charge, and the layer was put at the interface by hand. The potentials have no explicit long-range electrostatics. PET-MAD's energies favour large dipoles more than r²SCAN's do, so it probably exaggerates differences between layers. The slab's free faces can set its gap. The melt's height is fixed by an assumed volume for each oxide, which the added thickness mostly repeats.", "note": "This is one small glass. Its step scatters from glass to glass by 0.6 to 1.2 V, depending on the layer, so only the mean of many is a prediction. A state's shares are as our DFT code divides it among the atoms, and another division would give other shares.", "caution": "Some of these results are doubtful; see the notes after them.", "zero_of_the_shifts": "The blank only adds HfO₂ to HfO₂, which should shift nothing, yet its vacuum step lies 0.26 ± 0.05 V from that of the stack with no layer, for an unknown cause. So the zero of these shifts is unsure by about that much, and those from the blank were mostly more negative than the measured ones.", "threshold_shift_of_all_cells_V": {"mean": -0.807, "standard_error": 0.076, "cells": 126, "mean_from_the_stack_with_no_layer": -0.536}, "r2SCAN": {"vacuum_step_hafnia_less_silica_eV": -1.698, "slab_gap_eV": 3.296, "highest_filled_state_shares": {"Si": 0.02, "O": 0.57, "Hf": 0.02, "Tl": 0.39, "Ho": 0.01}, "lowest_empty_state_shares": {"Si": 0.0, "O": 0.39, "Hf": 0.59, "Tl": 0.02, "Ho": 0.0}, "threshold_shift_V": -0.214, "largest_force_left_eV_per_angstrom": 0.108, "dopants": {"Ho": {"effective_coordination_number": 5.36, "oxygen_bond_angstrom": 2.241, "share_of_its_oxygens_on_Si": 0.28, "share_of_its_oxygens_on_Hf": 0.72}, "Tl": {"effective_coordination_number": 2.72, "oxygen_bond_angstrom": 2.563, "share_of_its_oxygens_on_Si": 0.42, "share_of_its_oxygens_on_Hf": 0.58}}, "Si_O_Si_bridges": 45, "oxygens_on_one_Si": 6, "O_O_bonds": 0}, "structure_from_the_learned_potentials": {"cell_angstrom": [10.5, 10.5, 29.0], "elements": "Si Si O O O O Si Si O Si Si Si O O Si O O O O O Si Si Si O Si Si O O Si Si O Si O O O O O Si Si O O O O O O O O O O O Si O Si O O O Si O O O Si O O O O O O O O Si Si O O O O O O O O Hf Hf O Hf Hf O O Hf O O Hf Hf O O O Hf O O O O O O O Hf O O Hf Hf Hf Hf O O Hf Hf O O O Hf Hf O O O O O O Hf O O Hf Hf O O O O Hf O O Hf O O O Hf O Hf O Tl Ho O Ho O O O O Tl Tl Ho O Tl O O Ho", "tags": "0101000101110111110101010110000011101111000110111011010110100001100110101222221122222221122112121212111111122221122122211121221212122111112211111111111111111111", "positions_angstrom": [[0.085, 1.847, 6.223], [1.423, 8.607, 9.356], [5.733, 1.923, 8.886], [1.631, 4.298, 9.908], [9.48, 2.924, 5.592], [9.494, 8.159, 6.163], [8.336, 3.964, 6.219], [4.401, 6.551, 12.498], [6.788, 7.422, 5.933], [2.585, 3.311, 10.786], [6.878, 2.301, 9.974], [2.646, 0.185, 11.076], [6.843, 3.628, 5.644], [4.872, 8.075, 12.207], [5.178, 9.068, 10.967], [2.588, 3.889, 12.306], [6.726, 9.601, 11.081], [0.817, 8.236, 10.839], [8.656, 5.58, 6.114], [0.461, 8.183, 13.667], [0.212, 9.227, 6.514], [0.183, 4.866, 10.356], [4.4, 2.756, 8.49], [7.508, 4.387, 12.453], [8.275, 7.118, 6.595], [8.685, 6.966, 9.647], [2.286, 9.933, 9.704], [4.267, 8.167, 5.152], [3.259, 9.254, 5.902], [3.869, 7.798, 8.27], [1.657, 8.867, 5.791], [5.261, 3.991, 5.905], [5.922, 2.939, 13.869], [7.633, 6.231, 10.59], [2.818, 6.461, 12.055], [4.216, 2.88, 5.28], [4.242, 10.404, 11.246], [7.226, 2.808, 12.907], [8.185, 9.019, 11.613], [3.911, 3.352, 9.892], [1.594, 2.156, 5.674], [10.28, 0.24, 6.027], [2.362, 7.375, 8.698], [4.792, 8.243, 9.584], [1.757, 10.117, 12.331], [8.092, 7.309, 8.215], [8.271, 1.685, 9.372], [2.236, 1.74, 10.941], [6.744, 3.926, 9.99], [3.715, 9.208, 7.472], [6.752, 5.028, 11.155], [8.847, 8.411, 10.278], [5.203, 6.975, 5.831], [5.283, 5.553, 11.548], [8.313, 3.641, 7.799], [9.545, 9.857, 12.131], [0.5, 9.053, 12.268], [0.012, 2.103, 7.825], [10.077, 6.123, 9.526], [4.516, 6.73, 7.271], [3.172, 1.799, 5.951], [5.078, 5.465, 5.205], [3.427, 1.845, 7.562], [0.367, 5.265, 11.935], [9.749, 3.598, 10.008], [3.462, 0.288, 5.395], [4.916, 3.97, 7.517], [8.48, 2.215, 13.692], [6.798, 1.932, 11.562], [9.313, 2.744, 8.693], [1.85, 5.325, 12.711], [0.502, 9.185, 8.133], [0.312, 9.531, 19.897], [4.32, 4.232, 22.036], [1.843, 2.476, 23.793], [4.652, 5.981, 23.847], [9.902, 2.474, 23.848], [1.843, 5.979, 23.794], [5.792, 2.77, 19.412], [9.713, 5.906, 18.041], [3.209, 9.478, 22.32], [7.092, 9.48, 23.792], [5.797, 7.727, 23.422], [0.546, 4.223, 23.423], [4.32, 0.729, 22.036], [1.792, 7.729, 21.835], [0.545, 7.725, 23.422], [5.737, 5.759, 19.814], [8.074, 1.011, 18.113], [0.548, 0.724, 23.423], [8.46, 9.477, 22.32], [0.163, 7.794, 18.024], [5.194, 0.407, 18.6], [9.572, 0.726, 22.035], [4.162, 2.325, 18.251], [7.042, 7.725, 21.835], [2.798, 7.489, 18.031], [1.843, 9.476, 23.793], [0.471, 5.933, 19.69], [7.094, 5.98, 23.795], [8.291, 4.231, 18.13], [2.894, 9.451, 19.945], [7.105, 4.268, 19.752], [4.705, 2.888, 16.464], [3.208, 4.275, 18.342], [1.451, 7.812, 19.662], [1.644, 4.192, 19.691], [3.208, 5.98, 22.321], [5.795, 0.727, 23.423], [4.651, 9.477, 23.847], [7.09, 2.476, 23.792], [3.841, 9.411, 17.725], [6.487, 7.626, 16.598], [9.903, 5.975, 23.845], [1.792, 4.228, 21.837], [5.206, 9.104, 16.28], [8.459, 2.474, 22.321], [8.459, 5.975, 22.32], [4.649, 2.481, 23.848], [7.765, 9.462, 19.962], [2.959, 2.396, 20.124], [8.238, 8.759, 15.992], [9.57, 4.223, 22.036], [8.239, 2.505, 20.208], [3.209, 2.48, 22.32], [7.042, 0.727, 21.836], [0.431, 2.46, 20.013], [5.794, 4.229, 23.424], [9.567, 2.497, 18.55], [7.039, 4.229, 21.837], [8.273, 5.979, 20.232], [1.792, 0.73, 21.835], [9.57, 7.726, 22.033], [6.911, 7.533, 19.795], [7.946, 7.286, 18.087], [0.332, 4.056, 18.011], [6.818, 0.882, 19.616], [2.904, 6.026, 20.26], [4.321, 7.729, 22.034], [9.902, 9.475, 23.847], [1.55, 0.67, 19.642], [7.166, 6.247, 15.285], [4.145, 6.08, 18.608], [5.348, 8.028, 18.637], [1.339, 0.644, 15.617], [1.618, 7.266, 15.628], [7.861, 8.066, 12.848], [9.289, 9.511, 18.127], [2.793, 0.805, 17.933], [1.629, 5.513, 14.273], [5.159, 6.014, 16.905], [0.144, 0.848, 17.998], [10.126, 3.542, 14.879], [7.29, 0.043, 14.505], [8.907, 7.251, 14.5], [2.43, 9.22, 16.209], [4.313, 1.324, 14.515], [10.182, 6.215, 16.101], [4.49, 6.119, 14.031], [5.55, 4.678, 15.193]]}, "structure_after_r2SCAN": {"cell_angstrom": [10.5, 10.5, 29.0], "elements": "Si Si O O O O Si Si O Si Si Si O O Si O O O O O Si Si Si O Si Si O O Si Si O Si O O O O O Si Si O O O O O O O O O O O Si O Si O O O Si O O O Si O O O O O O O O Si Si O O O O O O O O Hf Hf O Hf Hf O O Hf O O Hf Hf O O O Hf O O O O O O O Hf O O Hf Hf Hf Hf O O Hf Hf O O O Hf Hf O O O O O O Hf O O Hf Hf O O O O Hf O O Hf O O O Hf O Hf O Tl Ho O Ho O O O O Tl Tl Ho O Tl O O Ho", "tags": "0101000101110111110101010110000011101111000110111011010110100001100110101222221122222221122112121212111111122221122122211121221212122111112211111111111111111111", "positions_angstrom": [[0.085, 1.847, 6.223], [1.422, 8.601, 9.333], [5.733, 1.923, 8.886], [1.644, 4.274, 9.811], [9.48, 2.924, 5.592], [9.494, 8.159, 6.163], [8.336, 3.964, 6.219], [4.448, 6.581, 12.267], [6.788, 7.422, 5.933], [2.571, 3.307, 10.74], [6.907, 2.263, 9.928], [2.595, 0.196, 11.05], [6.843, 3.628, 5.644], [4.88, 8.146, 12.16], [5.147, 9.137, 10.906], [2.575, 3.922, 12.24], [6.68, 9.704, 10.877], [0.762, 8.236, 10.787], [8.656, 5.58, 6.114], [0.221, 8.193, 13.526], [0.212, 9.227, 6.514], [0.22, 4.895, 10.257], [4.4, 2.756, 8.49], [7.239, 4.341, 12.489], [8.275, 7.118, 6.595], [8.752, 6.948, 9.616], [2.277, 9.928, 9.686], [4.267, 8.167, 5.152], [3.259, 9.254, 5.902], [3.869, 7.798, 8.27], [1.657, 8.867, 5.791], [5.261, 3.991, 5.905], [5.375, 2.837, 13.38], [7.922, 6.074, 10.675], [2.864, 6.483, 11.83], [4.216, 2.88, 5.28], [4.196, 10.45, 11.232], [6.896, 2.734, 12.849], [8.117, 9.154, 11.475], [3.929, 3.33, 9.904], [1.594, 2.156, 5.674], [10.28, 0.24, 6.027], [2.362, 7.375, 8.698], [4.772, 8.264, 9.567], [1.672, 10.114, 12.279], [8.092, 7.309, 8.215], [8.299, 1.651, 9.333], [2.178, 1.75, 10.92], [6.793, 3.886, 9.961], [3.715, 9.208, 7.472], [6.776, 5.026, 11.076], [8.808, 8.399, 10.242], [5.203, 6.975, 5.831], [5.348, 5.749, 11.18], [8.313, 3.641, 7.799], [9.49, 9.983, 11.957], [0.383, 9.088, 12.16], [0.012, 2.103, 7.825], [10.167, 6.156, 9.39], [4.516, 6.73, 7.271], [3.172, 1.799, 5.951], [5.078, 5.465, 5.205], [3.427, 1.845, 7.562], [0.41, 5.33, 11.827], [9.75, 3.627, 9.992], [3.462, 0.288, 5.395], [4.916, 3.97, 7.517], [7.926, 2.311, 13.99], [6.886, 1.833, 11.49], [9.313, 2.744, 8.693], [1.909, 5.402, 12.587], [0.502, 9.185, 8.133], [-0.009, 9.242, 19.457], [3.96, 3.97, 21.588], [1.483, 2.215, 23.346], [4.292, 5.72, 23.4], [9.542, 2.213, 23.4], [1.483, 5.718, 23.346], [5.454, 2.494, 19.07], [9.364, 5.614, 17.555], [2.849, 9.217, 21.873], [6.732, 9.219, 23.344], [5.437, 7.466, 22.974], [0.186, 3.962, 22.975], [3.96, 0.468, 21.589], [1.432, 7.468, 21.387], [0.185, 7.464, 22.974], [5.395, 5.494, 19.362], [7.741, 0.738, 17.672], [0.188, 0.463, 22.976], [8.1, 9.216, 21.873], [-0.106, 7.559, 17.491], [4.89, 0.175, 18.164], [9.212, 0.465, 21.588], [3.862, 2.11, 17.864], [6.682, 7.464, 21.387], [2.494, 7.241, 17.56], [1.483, 9.215, 23.346], [0.128, 5.693, 19.195], [6.734, 5.719, 23.347], [7.935, 3.977, 17.674], [2.568, 9.193, 19.493], [6.764, 4.01, 19.312], [4.575, 2.731, 16.164], [2.862, 4.027, 17.902], [1.132, 7.552, 19.2], [1.294, 3.939, 19.234], [2.848, 5.72, 21.873], [5.435, 0.466, 22.975], [4.291, 9.216, 23.4], [6.73, 2.215, 23.345], [3.549, 9.221, 17.322], [6.198, 7.414, 16.213], [9.543, 5.714, 23.398], [1.432, 3.967, 21.39], [4.92, 8.888, 15.878], [8.099, 2.213, 21.874], [8.099, 5.714, 21.872], [4.289, 2.22, 23.401], [7.451, 9.204, 19.538], [2.612, 2.174, 19.71], [7.959, 8.598, 15.701], [9.21, 3.962, 21.589], [7.918, 2.249, 19.755], [2.849, 2.219, 21.873], [6.682, 0.466, 21.388], [0.087, 2.212, 19.563], [5.434, 3.968, 22.976], [9.23, 2.226, 18.092], [6.679, 3.968, 21.39], [7.921, 5.7, 19.805], [1.432, 0.469, 21.388], [9.21, 7.465, 21.586], [6.575, 7.27, 19.363], [7.656, 7.042, 17.697], [-0.01, 3.777, 17.547], [6.506, 0.626, 19.182], [2.561, 5.788, 19.802], [3.961, 7.468, 21.586], [9.542, 9.214, 23.4], [1.215, 0.426, 19.197], [7.021, 6.089, 14.983], [3.822, 5.818, 18.147], [5.018, 7.793, 18.234], [0.899, 0.429, 15.158], [1.258, 7.204, 15.515], [7.7, 8.281, 12.737], [8.962, 9.253, 17.73], [2.482, 0.63, 17.549], [1.73, 5.636, 14.139], [4.94, 5.767, 16.525], [-0.192, 0.568, 17.595], [10.081, 3.435, 14.173], [6.764, -0.115, 14.443], [8.682, 7.162, 14.2], [2.145, 9.127, 15.868], [3.826, 1.34, 14.223], [9.855, 5.904, 15.666], [4.588, 5.96, 13.715], [5.518, 4.468, 14.87]]}, "notes_on_the_results": {"known_limit": "Where our DFT code holds a lanthanide's 4f shell in the core, it uses pslibrary's PAW files with an added f projector. That projector was set by agreement with VASP, so a repeat in VASP isn't wholly independent. "}, "run_times": ["melt and quench of 2 cells with the learned potential PET-MAD, 64 runs (160 atoms): 2,707 to 10,926 s each on 4 vCPUs (AMD EPYC, Intel Xeon).", "r²SCAN relaxation in our DFT code, 126 runs (160 atoms): 123 to 1,698 s each on 16 vCPUs (AMD EPYC, Intel Xeon).", "HSE06 single point in our DFT code, 4 runs (160 atoms): 469 to 783 s each on 16 vCPUs (AMD EPYC, Intel Xeon)."]}